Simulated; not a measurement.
{"formula": "AlH3", "space_group": "Pnnm", "property": "phonon spectrum", "method": {"name": "harmonic phonons by finite displacements in r²SCAN", "program": "The DFT code for the forces and phonopy 4.13 for the interpolation, with our own scripts for the force constants and sums", "known_error": "In our tests of r²SCAN on insulators without moments, the highest optical frequency at Γ, without any longitudinal shift, was typically 1.3% from the measured one (91 crystals) and the entropy at 298 K 1.2% (62), with nine in ten within about 6 and 4%, but one soft polar mode was 30% too low."}, "notes": ["The force constants are from frozen waves at 10 distinct wavevectors, on a superlattice that is at least 14 Å across.", "The LO–TO splitting is from Born charges and ε∞ found by perturbation theory with r²SCAN.", "The optical frequencies at Γ are without the shift of the longitudinal modes.", "The sums over the modes are given whether or not the crystal survives to each temperature, and leave out anharmonicity and thermal expansion.", "An instability between the calculated wavevectors could be missed, as could a weak one to a uniform strain.", "The Debye temperature is that of a Debye spectrum with the same mean frequency, and can lie far from the usual one, which rests on the sound waves.", "The dispersion's lines are in the reciprocal axes of the conventional cell, and run from Γ up to the wave that doubles the primitive cell. A point with * is interpolated, which is least sure for the lowest branches, and can make a real mode imaginary. At ζ = 0 the longitudinal modes have their shift for that direction.", "Wavevectors q are in the reciprocal axes of the conventional cell.", "The remaining notes are on the crystal's structure and ground state.", "A real form can lie above another if it is made at high pressure or temperature. DFT can also misrank two forms, as r²SCAN puts rutile above anatase, and hcp Co above bcc.", "The gap in r²SCAN is typically 20 to 30% too narrow, by our tests."], "values": {"has_imaginary_modes": false, "highest_frequency_cm-1": 2148, "optical_frequencies_at_gamma_cm-1": [125, 135, 175, 223, 232, 244, 261, 270, 298, 306, 309, 330, 334, 341, 449, 469, 482, 488, 506, 509, 520, 558, 562, 599, 654, 681, 713, 724, 737, 745, 756, 758, 782, 816, 818, 820, 841, 891, 918, 997, 998, 1021, 1028, 1073, 1090, 1095, 1121, 1275, 1292, 1383, 1399, 1449, 1459, 1542, 1542, 1624, 1637, 1642, 1685, 1688, 1712, 1744, 1798, 1834, 1896, 1984, 2030, 2101, 2102], "highest_longitudinal_frequency_at_gamma_cm-1": 2148, "frequencies_at_zone_boundary_cm-1": {"q = (0, 1/2, 0)": [87, 87, 100, 100, 168, 168, 218, 218, 259, 259, 270, 270, 325, 325, 330, 330, 411, 411, 412, 412, 480, 480, 502, 502, 623, 623, 656, 656, 708, 708, 730, 730, 771, 771, 791, 791, 798, 798, 826, 826, 913, 913, 995, 995, 1042, 1042, 1083, 1083, 1110, 1110, 1302, 1302, 1393, 1393, 1454, 1454, 1542, 1542, 1639, 1639, 1678, 1678, 1686, 1686, 1762, 1762, 1955, 1955, 1994, 1994, 2103, 2103], "q = (1/2, 0, 0)": [91, 91, 115, 115, 188, 188, 231, 231, 254, 254, 289, 289, 291, 291, 318, 318, 340, 340, 420, 420, 511, 511, 541, 541, 548, 548, 656, 656, 690, 690, 739, 739, 763, 763, 795, 795, 796, 796, 836, 836, 915, 915, 1003, 1003, 1063, 1063, 1082, 1082, 1116, 1116, 1280, 1280, 1359, 1359, 1488, 1488, 1534, 1534, 1642, 1642, 1659, 1659, 1686, 1686, 1826, 1826, 1881, 1881, 2005, 2005, 2139, 2139], "q = (1/2, 1/2, 1/2)": [93, 93, 136, 136, 142, 142, 238, 238, 292, 292, 297, 297, 299, 299, 321, 321, 396, 396, 436, 436, 437, 437, 542, 542, 654, 654, 657, 657, 662, 662, 706, 706, 711, 711, 824, 824, 827, 827, 867, 867, 904, 904, 960, 960, 1082, 1082, 1082, 1082, 1112, 1112, 1279, 1279, 1353, 1353, 1425, 1425, 1534, 1534, 1625, 1625, 1655, 1655, 1753, 1753, 1795, 1795, 1917, 1917, 1994, 1994, 2132, 2132], "q = (1/2, 0, 1/2)": [95, 95, 144, 144, 229, 229, 230, 230, 244, 244, 288, 288, 300, 300, 316, 316, 420, 420, 436, 436, 487, 487, 524, 524, 611, 611, 634, 634, 672, 672, 691, 691, 781, 781, 796, 796, 821, 821, 870, 870, 916, 916, 951, 951, 1073, 1073, 1098, 1098, 1107, 1107, 1274, 1274, 1355, 1355, 1424, 1424, 1534, 1534, 1615, 1615, 1647, 1647, 1792, 1792, 1834, 1834, 1843, 1843, 2010, 2010, 2132, 2132], "q = (0, 1/2, 1/2)": [117, 117, 162, 162, 189, 189, 200, 200, 225, 225, 305, 305, 306, 306, 335, 335, 380, 380, 467, 467, 508, 508, 541, 541, 571, 571, 668, 668, 694, 694, 703, 703, 728, 728, 788, 788, 829, 829, 880, 880, 917, 917, 947, 947, 1065, 1065, 1090, 1090, 1111, 1111, 1281, 1281, 1391, 1391, 1424, 1424, 1544, 1544, 1586, 1586, 1680, 1680, 1723, 1723, 1796, 1796, 1957, 1957, 1997, 1997, 2098, 2098], "q = (1/2, 1/2, 0)": [120, 120, 123, 123, 129, 129, 217, 217, 239, 239, 300, 300, 307, 307, 339, 339, 355, 355, 389, 389, 444, 444, 565, 565, 623, 623, 670, 670, 675, 675, 712, 712, 754, 754, 786, 786, 798, 798, 848, 848, 912, 912, 1005, 1005, 1057, 1057, 1082, 1082, 1113, 1113, 1287, 1287, 1355, 1355, 1485, 1485, 1534, 1534, 1642, 1642, 1686, 1686, 1717, 1717, 1735, 1735, 1941, 1941, 1986, 1986, 2136, 2136], "q = (0, 0, 1/2)": [125, 125, 132, 132, 156, 156, 225, 225, 280, 280, 283, 283, 301, 301, 327, 327, 428, 428, 454, 454, 473, 473, 566, 566, 587, 587, 643, 643, 673, 673, 706, 706, 741, 741, 797, 797, 842, 842, 891, 891, 903, 903, 947, 947, 1068, 1068, 1078, 1078, 1116, 1116, 1275, 1275, 1391, 1391, 1423, 1423, 1544, 1544, 1599, 1599, 1635, 1635, 1787, 1787, 1816, 1816, 1895, 1895, 2015, 2015, 2096, 2096]}, "dispersion_cm-1": {"(ζ, 0, 0)": {"ζ = 0": [0, 0, 0, 125, 135, 178, 223, 232, 251, 261, 270, 299, 306, 309, 330, 334, 341, 449, 469, 482, 488, 508, 509, 520, 558, 562, 599, 654, 681, 713, 737, 745, 756, 758, 782, 816, 818, 820, 832, 841, 891, 918, 997, 998, 1021, 1073, 1090, 1095, 1107, 1121, 1275, 1292, 1383, 1399, 1459, 1495, 1542, 1542, 1624, 1637, 1642, 1685, 1688, 1712, 1793, 1834, 1852, 1896, 1984, 2030, 2102, 2148], "ζ = 1/4*": [72, 74, 90, 113, 169, 171, 224, 249, 256, 265, 267, 285, 295, 300, 325, 334, 337, 378, 442, 450, 502, 506, 518, 546, 557, 571, 614, 667, 681, 699, 732, 757, 761, 762, 781, 790, 813, 825, 826, 841, 899, 921, 998, 1000, 1036, 1075, 1081, 1088, 1114, 1120, 1276, 1287, 1372, 1374, 1473, 1496, 1537, 1539, 1632, 1638, 1642, 1686, 1687, 1693, 1806, 1834, 1861, 1896, 1989, 2022, 2117, 2148], "ζ = 1/2": [91, 91, 115, 115, 188, 188, 231, 231, 254, 254, 289, 289, 291, 291, 318, 318, 340, 340, 420, 420, 511, 511, 541, 541, 548, 548, 656, 656, 690, 690, 739, 739, 763, 763, 795, 795, 796, 796, 836, 836, 915, 915, 1003, 1003, 1063, 1063, 1082, 1082, 1116, 1116, 1280, 1280, 1359, 1359, 1488, 1488, 1534, 1534, 1642, 1642, 1659, 1659, 1686, 1686, 1826, 1826, 1881, 1881, 2005, 2005, 2139, 2139]}, "(0, ζ, 0)": {"ζ = 0": [0, 0, 0, 125, 135, 175, 232, 233, 244, 261, 270, 298, 306, 309, 330, 338, 341, 449, 469, 482, 488, 506, 509, 520, 560, 562, 599, 681, 713, 724, 737, 745, 756, 758, 782, 796, 816, 818, 820, 841, 891, 918, 997, 998, 1028, 1059, 1073, 1090, 1095, 1121, 1292, 1312, 1383, 1399, 1449, 1459, 1542, 1542, 1624, 1637, 1642, 1685, 1688, 1744, 1753, 1798, 1896, 1956, 1984, 2030, 2101, 2103], "ζ = 1/4*": [45, 57, 90, 116, 127, 185, 228, 236, 255, 258, 270, 271, 314, 323, 329, 336, 355, 436, 439, 463, 474, 492, 498, 509, 597, 604, 631, 656, 720, 723, 725, 738, 761, 769, 782, 791, 804, 823, 824, 825, 901, 917, 996, 997, 1032, 1053, 1076, 1088, 1100, 1117, 1295, 1309, 1386, 1398, 1450, 1458, 1542, 1542, 1638, 1638, 1641, 1685, 1688, 1726, 1756, 1777, 1926, 1957, 1983, 2019, 2102, 2103], "ζ = 1/2": [87, 87, 100, 100, 168, 168, 218, 218, 259, 259, 270, 270, 325, 325, 330, 330, 411, 411, 412, 412, 480, 480, 502, 502, 623, 623, 656, 656, 708, 708, 730, 730, 771, 771, 791, 791, 798, 798, 826, 826, 913, 913, 995, 995, 1042, 1042, 1083, 1083, 1110, 1110, 1302, 1302, 1393, 1393, 1454, 1454, 1542, 1542, 1639, 1639, 1678, 1678, 1686, 1686, 1762, 1762, 1955, 1955, 1994, 1994, 2103, 2103]}, "(0, 0, ζ)": {"ζ = 0": [0, 0, 0, 125, 135, 175, 223, 232, 244, 261, 270, 298, 306, 309, 330, 334, 350, 449, 469, 482, 488, 506, 509, 520, 558, 562, 654, 672, 681, 713, 724, 737, 756, 758, 770, 816, 818, 820, 841, 891, 911, 918, 997, 998, 1021, 1028, 1073, 1095, 1102, 1121, 1275, 1292, 1383, 1399, 1449, 1459, 1542, 1542, 1624, 1637, 1642, 1685, 1712, 1744, 1798, 1834, 1885, 1896, 1984, 2030, 2101, 2102], "ζ = 1/4*": [61, 70, 120, 135, 162, 179, 195, 202, 264, 267, 288, 301, 306, 322, 323, 335, 369, 438, 442, 474, 476, 496, 528, 564, 580, 603, 621, 655, 670, 692, 729, 736, 740, 742, 774, 812, 828, 834, 861, 896, 907, 914, 962, 972, 1050, 1053, 1075, 1086, 1110, 1119, 1274, 1285, 1385, 1397, 1435, 1443, 1543, 1543, 1612, 1614, 1625, 1664, 1753, 1777, 1799, 1830, 1888, 1898, 1995, 2027, 2098, 2100], "ζ = 1/2": [125, 125, 132, 132, 156, 156, 225, 225, 280, 280, 283, 283, 301, 301, 327, 327, 428, 428, 454, 454, 473, 473, 566, 566, 587, 587, 643, 643, 673, 673, 706, 706, 741, 741, 797, 797, 842, 842, 891, 891, 903, 903, 947, 947, 1068, 1068, 1078, 1078, 1116, 1116, 1275, 1275, 1391, 1391, 1423, 1423, 1544, 1544, 1599, 1599, 1635, 1635, 1787, 1787, 1816, 1816, 1895, 1895, 2015, 2015, 2096, 2096]}}, "density_of_states": {"bin_width_cm-1": 200, "percent_of_modes": [9, 16, 10, 15, 11, 8, 6, 6, 10, 5, 4]}, "mean_frequency_cm-1": 921, "mean_frequency_by_element_cm-1": {"Al": 308, "H": 1125}, "debye_temperature_of_the_mean_frequency_K": 1766, "widest_gap_cm-1": 153, "branch_groups": [{"branches": 42, "range_cm-1": [0, 921], "kinetic_energy_percent": {"H": 58, "Al": 42}}, {"branches": 2, "range_cm-1": [946, 1005], "kinetic_energy_percent": {"H": 98}}, {"branches": 6, "range_cm-1": [1021, 1121], "kinetic_energy_percent": {"H": 97}}, {"branches": 2, "range_cm-1": [1274, 1312], "kinetic_energy_percent": {"H": 96}}, {"branches": 2, "range_cm-1": [1353, 1399], "kinetic_energy_percent": {"H": 100}}, {"branches": 2, "range_cm-1": [1423, 1496], "kinetic_energy_percent": {"H": 98}}, {"branches": 2, "range_cm-1": [1533, 1544], "kinetic_energy_percent": {"H": 99}}, {"branches": 8, "range_cm-1": [1586, 1834], "kinetic_energy_percent": {"H": 99}}, {"branches": 2, "range_cm-1": [1843, 1957], "kinetic_energy_percent": {"H": 99}}, {"branches": 2, "range_cm-1": [1983, 2030], "kinetic_energy_percent": {"H": 99}}, {"branches": 2, "range_cm-1": [2096, 2148], "kinetic_energy_percent": {"H": 99}}], "zero_point_energy_meV_per_atom": 171.2, "vibrational_free_energy_meV_per_atom": {"50 K": 171, "100 K": 171, "200 K": 168, "298 K": 161, "600 K": 122, "1000 K": 30}, "vibrational_entropy_J_per_K_mol_atoms": {"50 K": 0.3, "100 K": 1.5, "200 K": 4.6, "298 K": 7.9, "600 K": 17.1, "1000 K": 26.8}, "isochoric_heat_capacity_J_per_K_mol_atoms": {"50 K": 0.8, "100 K": 2.8, "200 K": 6.6, "298 K": 9.8, "600 K": 16.7, "1000 K": 20.9}, "isochoric_specific_heat_at_298_K_J_per_g_K": 1.31, "mean_on_site_force_constant_N_per_m": {"Al": 238, "H": 91}, "rms_displacement_along_one_axis_at_298_K_Å": {"Al": 0.091, "H": 0.168}, "rms_displacement_along_one_axis_at_0_K_Å": {"Al": 0.054, "H": 0.143}, "rms_displacement_by_axis_at_298_K_Å": {"Al": {"a": 0.09, "b": 0.096, "c": 0.088}, "H": {"a": 0.164, "b": 0.173, "c": 0.168}}}, "measured": ["Measured on AlH3 (hexagonal, R-3c): heat capacity 9.61 cal/(mol K) (298.15 K, calorimetry).", "Measured on AlH3 (R-3c): heat capacity 40.2 J/(mol K) (298.15 K, evaluated compilation).", "Measured on AlH3 (R-3c): heat capacity 40 J/(mol K).", "Measured on AlH3 (R-3c): standard entropy 30 J/(mol K) (298.15 K, evaluated compilation).", "Measured on AlH3 (R-3c): standard entropy 7.18 cal/(mol K) (298 K)."], "structure": {"cell": {"a": 5.383, "b": 7.342, "c": 5.753}, "sites": [["Al", "2a", 0, 0, 0], ["Al", "4g", 0.2882, 0.4138, 0], ["H", "2c", 0, 0.5, 0], ["H", "4g", 0.1768, 0.1982, 0], ["H", "4g", 0.4009, 0.6377, 0], ["H", "8h", 0.2017, 0.9148, 0.2017]], "relaxed_in": "r²SCAN", "starting_structure": "a measured one from the Crystallography Open Database"}, "ground_state": {"method": "r²SCAN", "program": "dft", "energy_above_hull_meV_per_atom": 15, "magnetic_order": "none"}, "notes_on_the_results": {"notes": ["The zone's boundary is listed only where a wave doubles the cell. The softest mode there has 91% of its kinetic energy on Al, and moves the atoms mostly along c.", "The remaining notes are on the crystal's structure and ground state.", "The crystal lies 15 meV per atom above another structure of this formula, one from the Materials Project in space group R-3c."]}, "run_times": {"this_property": ["r²SCAN single point (24 atoms, 64 k-points): 14 s on 4 vCPUs (Intel Xeon).", "r²SCAN single point, 134 runs: from 3 s (24 atoms, 64 k-points) to 49 s (96 atoms, 16 k-points) on 16 vCPUs, summing to 24 min.", "r²SCAN DFPT permittivity and Born charges with their ground state (24 atoms, 54 k-points, further k-points of its own for the field's response): 9 s on 16 vCPUs (AMD EPYC).", "phonopy, phonon spectrum and thermal properties from given force constants (24 atoms): 5 s on 4 vCPUs (AMD EPYC).", "phonopy, phonon density of states from given force constants (24 atoms): 3 s on 4 vCPUs (AMD EPYC).", "phonopy, phonon dispersion from given force constants (24 atoms): 2 s on 4 vCPUs (AMD EPYC).", "Together these used 6.4 vCPU-hours."]}}